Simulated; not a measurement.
{"formula": "Cs3Rb2Br5", "space_group": "C2/m", "property": "band gap", "method": {"name": "HSE06, without phonons or spin–orbit coupling, but for the values that name the coupling", "program": "dft"}, "notes": ["The change that spin–orbit coupling makes to the gap is from HSE06 made self-consistent with it."], "caution": "The crystal's structure or ground state is in some doubt; see the notes after the results.", "values": {"band_gap_eV": 5.53, "gap_type": "direct", "valence_top_at": "Γ", "conduction_bottom_at": "Γ", "least_direct_gap_eV": 5.53, "band_gap_with_spin_orbit_eV": 5.35, "least_direct_gap_with_spin_orbit_eV": 5.35}, "structure": {"cell": {"a": 16.551, "b": 4.994, "c": 12.298, "beta": 119.66}, "sites": [["Cs", "2a", 0, 0, 0], ["Cs", "4i", 0.2059, 0, 0.7971], ["Rb", "4i", 0.4017, 0, 0.595], ["Br", "2c", 0, 0, 0.5], ["Br", "4i", 0.1958, 0, 0.314], ["Br", "4i", 0.4034, 0, 0.1108]], "relaxed_in": "r²SCAN+rVV10", "starting_structure": "a calculated one from the Alexandria database"}, "ground_state": {"method": "r²SCAN+rVV10", "program": "dft", "energy_above_hull_meV_per_atom": 31, "band_gap_eV": 4.84, "magnetic_order": "none"}, "notes_on_the_results": {"notes": ["The remaining notes are on the crystal's structure and ground state.", "Learned potentials relaxed some other structures of this formula and put them higher, and DFT didn't calculate them, so one may still be lower."], "on_the_method": {"known_error": "In our tests on ten ionic halides to which it gave 4 to 6 eV, HSE06 was 1.1 to 2.6 eV narrower than the measured band gap."}}, "run_times": {"this_property": ["HSE06 single point with band energies, 2 runs (10 atoms): 8 s (10 k-points, bands at 5 k-points) and 17 s (24 k-points, bands at 4 k-points) on 16 vCPUs.", "r²SCAN+SOC single point with band energies (10 atoms, 24 k-points, with a search for the band edges over many further k-points): 6 s on 16 vCPUs (AMD EPYC).", "HSE06+SOC single point (10 atoms, 10 k-points): 21 s on 16 vCPUs (AMD EPYC).", "r²SCAN single point, 2 runs (10 atoms): 7 s (24 k-points) and 40 s (108 k-points) on 4 vCPUs (Intel Xeon).", "r²SCAN single point with band energies (10 atoms, 24 k-points, bands at 64 k-points): 9 s on 16 vCPUs (AMD EPYC).", "r²SCAN single point with band energies (10 atoms, 24 k-points, bands at 5 k-points): 12 s on 4 vCPUs (Intel Xeon).", "Together these used 20 vCPU-minutes."]}}